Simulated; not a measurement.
{"formula": "Ge2TeSe", "space_group": "Pm", "property": "point defect", "of": {"defect": "Te vacancy"}, "method": {"name": "r²SCAN+rVV10 supercell at one k-point, searched from several starting structures in PBEsol, corrected for its size, and set against HSE06's band edges", "program": "VASP 6.6.1, with our DFT code for the band edges and the permittivity, and pydefect 0.10.1 for the correction", "known_error": "Seven anion vacancies' levels were 0.6 eV from measured ones on average; formation energies were 0.5 eV off for Schottky and Frenkel pairs, nearly all in halides, and a like calculation of neutral oxygen vacancies was 0.8 eV off; those tests had no host whose gap r²SCAN closes."}, "caution": "Some of these results are doubtful; see the notes after them.", "structure": {"cell": {"a": 4.276, "b": 4.045, "c": 5.91, "beta": 94.32}, "sites": [["Ge", "1a", 0, 0, 0], ["Ge", "1b", 0.4645, 0.5, 0.4688], ["Te", "1a", 0.9223, 0, 0.5162], ["Se", "1b", 0.3965, 0.5, 0.03]], "relaxed_in": "r²SCAN+rVV10", "starting_structure": "an ordered model of a disordered alloy, made by putting other elements into a structure from the Materials Project or the Crystallography Open Database and relaxing it with the learned potential PET-OMat"}, "values": {"host_band_gap_eV": 0.2, "stable_charges": [2, 0], "further_charges_may_be_stable": true, "transition_levels": [{"charges": "+2/0", "above_valence_band_eV": 0.1, "below_conduction_band_eV": 0.1}], "formation_energy_with_fermi_level_at_valence_band_top_eV": {"+2": 1.68, "0": 1.87}, "formation_energy_with_fermi_level_in_mid_gap_eV": 1.87, "growth_for_these_energies": {"favours_the_defect": "most", "chemical_potentials_from_elements_at_0_K_eV": {"Te": -0.14}, "in_equilibrium_with": ["the phases into which the crystal would decompose, in its place", "elemental Ge", "solid GeSe from Alexandria"]}, "opposite_growth": {"chemical_potentials_from_elements_at_0_K_eV": {"Te": -0.07}, "in_equilibrium_with": ["the phases into which the crystal would decompose, in its place", "solid GeTe from Alexandria", "solid GeSe₂ from the Materials Project"], "adds_to_formation_energy_eV": 0.07}}, "ground_state": {"method": "r²SCAN+rVV10", "program": "our DFT code", "energy_above_hull_meV_per_atom": 58, "magnetic_order": "none"}, "notes_on_the_results": {"notes": ["Charges from +2 to 0 were calculated, in a supercell of 48 atoms whose images lie 11.1 Å apart. There, at one mean-value k-point, away from Γ, VASP relaxed seven defect structures with PBEsol, and then, with r²SCAN+rVV10, the best at each charge that the defect held. A relaxation stops, often at its first step in the second functional, once it is predicted to gain under 4 meV more in the first or 8 meV in the second, and that gain is counted. One that runs out of steps may have up to 50 meV left. The size correction (after Kumagai and Oba) uses a static permittivity of 37 to 99 by axis, from our DFT code's perturbation theory with r²SCAN. That functional gives this crystal next to no gap, so the permittivity is a rough one, from a coarse k-mesh that avoids the points of high symmetry.", "Aligned by the mean electrostatic potential, HSE06's valence-band top lies 0.05 eV below r²SCAN+rVV10's, and its conduction-band bottom 0.13 eV above r²SCAN+rVV10's, whose gap is 0.03 eV with the supercell's settings. Since its bands meet or nearly do, r²SCAN+rVV10's edges needn't be the same states as HSE06's, so whatever rests on them is rough. Spin–orbit coupling is left out, and may narrow that gap by up to a few tenths of an eV. Unless it is said below, a deep level stays put while those edges move, so its depth changes by that edge's shift.", "The level (+2/0) takes more than one electron at once, but there the charge +1 lies 0.10 eV higher by a hydrogen-like estimate, so near that a negative U isn't shown.", "At a charge of +2, its 6 nearest Ge (at first 2.81 to 3.10 Å away) move by up to 0.2 Å outwards and 0.1 Å inwards. At a charge of 0, its 6 nearest Ge (at first 2.81 to 3.10 Å away) move by up to 0.2 Å outwards and 0.5 Å inwards.", "These energies put the crystal 58 meV per atom above its competing phases of other formulas, so it is taken as level with them, which narrows the chemical potentials' range or fixes them.", "No run was made at a negative charge, since the search stops where PBEsol shows no level of the defect's own for more electrons, so such a state isn't ruled out. That near the valence-band top, and at so high a charge, (+2/0) may not lie in the gap at all, given the error of the correction for the cell's size.", "No growth is in equilibrium with so unstable a crystal. Its own atoms' chemical potentials are on average 0.06 eV higher than those that are used, and one element's may be several times that, which would shift the formation energies, but not the levels.", "The remaining notes are on the crystal's structure and ground state.", "The ground state's bands, in r²SCAN+rVV10, touch or overlap only slightly, and that functional can close a real gap."]}, "run_times": {"this_property": ["Our DFT code, r²SCAN single point, 2 runs (4 atoms): 5 s (90 k-points) and 8 s (350 k-points) on 4 vCPUs (AMD EPYC).", "Our DFT code, r²SCAN single point with band energies, 6 runs (4 atoms): from 6 s (216 k-points, bands at 20 k-points) to 15 s (216 k-points, bands at 339 k-points) on 4 vCPUs (AMD EPYC), summing to 53 s.", "Our DFT code, r²SCAN single point with band energies (4 atoms, 216 k-points, bands at 2,024 k-points): 24 s on 16 vCPUs (AMD EPYC).", "Our DFT code, HSE06 single point with band energies, 4 runs (4 atoms, 168 k-points): from 54 s (bands at 3 k-points) to 3.1 min (bands at 9 k-points) on 16 vCPUs, summing to 6.4 min.", "Our DFT code, r²SCAN DFPT permittivity and Born charges with their ground state (4 atoms, 72 k-points): 79 s on 4 vCPUs (AMD EPYC).", "Our DFT code, r²SCAN DFPT Γ-point phonons with their ground state (4 atoms, 72 k-points): 3.1 min on 4 vCPUs (AMD EPYC).", "pydefect, finite-size charge corrections, 5 runs: 2 to 3 s each on 4 vCPUs (AMD EPYC), summing to 13 s.", "Its runs, timed or not, include those on the perfect crystal, and any on an element, but not those behind its hull of competing phases."]}}